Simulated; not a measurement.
{"formula": "CaB6O10", "space_group": "P2_1/c", "property": "lattice thermal conductivity", "of": {"temperature_K": 300}, "method": {"name": "the phonons' Boltzmann equation with three-phonon, four-phonon and isotope scattering, and wave-like tunnelling between branches, on forces from r²SCAN", "program": "The DFT code, phono3py 4.13 and FourPhonon 1.3, with our own scripts for the force constants", "known_error": "In our test of r²SCAN near 300 K on 44 crystals that are bonded in three dimensions, it lay typically 13% above single crystals' measured values and 50% above polycrystals', and one in ten was off by a factor of 2."}, "notes": ["The crystal is taken as perfectly ordered, and any mixing of its elements on one kind of site, as in a solid solution, would usually lower the conductivity, and greatly if their masses differ widely.", "The conductivity is a mean over directions, for the perfect lattice as it is at 0 K, whether or not that survives to this temperature.", "The force constants were fitted to the forces in 70 randomly displaced supercells, with Born charges found by perturbation theory with r²SCAN.", "The strongest bonds set the cubic forces' share, which says little of a loosely held atom.", "The carriers' medians are weighted by the heat that each mode carries, and that of the free path needn't be the product of the other two. These medians follow whichever modes still carry the heat, so more scattering can raise them.", "The carriers' speed along a direction is only its part that way, and the figures that name no direction are of the mean.", "Branches are counted from the lowest at each wavevector.", "The phonons' mesh has 45 wavevectors, and a listed mode's share of the heat is that of all its equivalent wavevectors together. The modes nearest Γ also stand for the longer waves that the mesh misses, so their shares, and those of the lowest frequencies, depend on the mesh. The four-phonon rates are sampled at random, so the lifetime and share of a mode that is scattered mostly that way can be far off.", "Tunnelling between branches is in the conductivity, and is left out of the shares of the heat and of the medians.", "Wavevectors q are in the reciprocal axes of the conventional cell.", "The remaining notes are on the crystal's structure and ground state.", "The gap in r²SCAN is typically 20 to 30% too narrow, by our tests."], "values": {"conductivity_W_per_m_K": 2.2, "conductivity_by_axis_W_per_m_K": {"a": 1.5, "b": 2.8, "c": 1.8}, "principal_conductivities_W_per_m_K": [1.4, 2.3, 2.8], "isotopically_pure_conductivity_W_per_m_K": 2.2, "conductivity_in_100_nm_grains_W_per_m_K": 1.9, "conductivity_by_axis_within_one_100_nm_grain_W_per_m_K": {"a": 1.4, "b": 2.3, "c": 1.6}, "frequency_below_which_heat_is_carried_in_100_nm_grains_cm-1": {"50%": 74, "90%": 576}, "percent_of_heat_by_the_lowest_three_branches_in_100_nm_grains": 49, "lattice_thermal_diffusivity_mm2_per_s": 1.0, "isochoric_heat_capacity_MJ_per_m3_K": 2.08, "heat_carriers": {"median_free_path_nm": 10, "median_speed_km_per_s": 2.4, "median_lifetime_ps": 4.2, "percent_of_heat_capacity_that_carries_half_the_heat": 0.76}, "heat_carriers_along_the_best_direction": {"median_speed_km_per_s": 3.0, "median_lifetime_ps": 5.4, "percent_of_heat_capacity_that_carries_half_the_heat": 0.25}, "heat_carriers_along_the_worst_direction": {"median_speed_km_per_s": 1.5, "median_lifetime_ps": 4.1, "percent_of_heat_capacity_that_carries_half_the_heat": 0.38}, "frequency_below_which_heat_is_carried_cm-1": {"50%": 62, "90%": 536}, "percent_of_heat_by_frequency_cm-1": {"0 to 100": 63, "100 to 200": 14, "200 to 300": 8, "300 to 400": 3, "400 to 500": 1, "500 to 600": 5, "600 to 700": 4, "over 700": 3}, "percent_of_heat_by_branch": {"1": 26, "2": 26, "3": 5, "4": 2, "5": 2, "6": 1, "7 to 204": 38}, "modes_that_carry_the_most_heat": [{"branch": 1, "at": "q = (0, 1/5, 0)", "equivalent_wavevectors": 2, "frequency_cm-1": 23, "speed_km_per_s": 3.0, "lifetime_ps": 58, "percent_of_heat": 9.9}, {"branch": 2, "at": "q = (1/3, 1/5, −1/3)", "equivalent_wavevectors": 4, "frequency_cm-1": 59, "speed_km_per_s": 3.6, "lifetime_ps": 7.9, "percent_of_heat": 6.4}, {"branch": 2, "at": "q = (0, 1/5, 0)", "equivalent_wavevectors": 2, "frequency_cm-1": 39, "speed_km_per_s": 4.8, "lifetime_ps": 12, "percent_of_heat": 5.2}, {"branch": 2, "at": "q = (0, 1/5, 1/3)", "equivalent_wavevectors": 4, "frequency_cm-1": 63, "speed_km_per_s": 3.5, "lifetime_ps": 6.6, "percent_of_heat": 4.8}, {"branch": 2, "at": "q = (1/3, 1/5, 0)", "equivalent_wavevectors": 4, "frequency_cm-1": 56, "speed_km_per_s": 3.0, "lifetime_ps": 9.3, "percent_of_heat": 4.8}, {"branch": 1, "at": "q = (1/3, 0, 0)", "equivalent_wavevectors": 2, "frequency_cm-1": 47, "speed_km_per_s": 3.4, "lifetime_ps": 9.9, "percent_of_heat": 4.3}, {"branch": 1, "at": "q = (1/3, 0, −1/3)", "equivalent_wavevectors": 2, "frequency_cm-1": 39, "speed_km_per_s": 2.3, "lifetime_ps": 15, "percent_of_heat": 3.1}, {"branch": 3, "at": "q = (0, 1/5, 0)", "equivalent_wavevectors": 2, "frequency_cm-1": 53, "speed_km_per_s": 5.6, "lifetime_ps": 5.1, "percent_of_heat": 3.0}], "heat_capacity_weighted_anharmonic_linewidth_percent_of_frequency": 2.1, "cubic_forces_at_classical_thermal_displacements_percent_of_harmonic": 12, "four_phonon_percent_of_heat_carrying_phonons_scattering": 17, "tunnelling_percent_of_conductivity": 30}, "structure": {"cell": {"a": 9.81, "b": 8.715, "c": 9.094, "beta": 116.8}, "sites": [["Ca", "4e", 0.2208, 0.1155, 0.4611], ["B", "4e", 0.0824, 0.0254, 0.7641], ["B", "4e", 0.0815, 0.735, 0.3776], ["B", "4e", 0.2167, 0.53, 0.5624], ["B", "4e", 0.3251, 0.5542, 0.2532], ["B", "4e", 0.4433, 0.1199, 0.2808], ["B", "4e", 0.4981, 0.2277, 0.0596], ["O", "4e", 0.0237, 0.6331, 0.2495], ["O", "4e", 0.0509, 0.6124, 0.8504], ["O", "4e", 0.1547, 0.0768, 0.9362], ["O", "4e", 0.169, 0.6822, 0.5344], ["O", "4e", 0.1961, 0.033, 0.6982], ["O", "4e", 0.3189, 0.0064, 0.219], ["O", "4e", 0.3741, 0.6382, 0.3966], ["O", "4e", 0.4048, 0.549, 0.1632], ["O", "4e", 0.4216, 0.2308, 0.1531], ["O", "4e", 0.4302, 0.1902, 0.4192]], "relaxed_in": "r²SCAN", "starting_structure": "a calculated one from the Materials Project"}, "ground_state": {"method": "r²SCAN", "program": "dft", "energy_above_hull_meV_per_atom": 0, "magnetic_order": "none"}, "notes_on_the_results": {"notes": ["The direction of the lowest principal value lies 22° from a.", "The conductivity would be 21% higher without four-phonon scattering, and unchanged in the relaxation-time approximation.", "Our own correction for the longest sound waves, which phono3py's mesh samples poorly, gives 10% of the conductivity.", "The grains' walls are taken to scatter every phonon. The conductivity in grains includes 0.66 W/(m K) of tunnelling, which was calculated again with the walls' scattering added to the modes' widths. The values by axis within one grain include tunnelling.", "Tunnelling isn't calculated again for the mean values without four-phonon scattering and with one isotope of each element, but is held at 0.66 W/(m K).", "By the fitted force constants, the lowest optical mode at Γ is 69 cm⁻¹, with 49% of its kinetic energy on O, 36% on Ca and 15% on B; and the lowest mode of the waves that double the cell, at q = (1/2, 0, 1/2), is 48 cm⁻¹, with 61% of its kinetic energy on O, 23% on B and 16% on Ca. A mode can be low because its atoms are heavy, so these shares needn't show which atom is held most loosely.", "A separate calculation of its harmonic spectrum, by frozen waves, found no imaginary mode at its own wavevectors."]}, "run_times": {"this_property": ["Drawing of randomly displaced supercells: 14 s on 4 vCPUs (AMD EPYC).", "r²SCAN single point, 74 runs: from 13 s (204 atoms, 2 k-points) to 1.9 min (340 atoms, 4 k-points) on 16 vCPUs, summing to 55 min.", "r²SCAN DFPT permittivity and Born charges with their ground state (68 atoms, 16 k-points, further k-points of its own for the field's response): 78 s on 16 vCPUs (Intel Xeon).", "phono3py and FourPhonon, phonon Boltzmann transport with three-phonon scattering and randomly sampled four-phonon processes, after a fit of force constants to given forces (68 atoms, 45 three-phonon q-points): 28 min on 32 vCPUs (AMD EPYC).", "Together these used 30 vCPU-hours."]}}